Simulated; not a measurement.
{"formula": "La4MgFe", "space_group": "Immm", "property": "relaxed structure and formation energy", "method": {"name": "r²SCAN", "program": "dft", "known_error": "On magnetic metals in our tests, it missed measured formation enthalpies by 0.08 eV per atom and volumes by 2% on average. Its competing phases and elements may have used any of our builds. Put on one zero, their energies agreed within 0.13 meV per atom in nine of ten, but about one magnetic run in fifty ended in another state."}, "notes": ["A learned potential took the relaxation's first steps, and DFT finished it. No distortion of lower symmetry was looked for, except any that an order of spins or orbitals brings, so the crystal may be unstable against one.", "The hull is built from a list of measured and predicted phases of these elements, in the same method. Most of those were relaxed by a learned potential and then loosely by DFT, which in a few left the potential's cell as it was.", "In our tests the cohesive energies of 22 transition metals missed by 0.4 eV per atom on average, and a compound carries its elements' errors in proportion.", "The states at the Fermi level are averaged over about 0.1 eV.", "A label such as La1 counts that element's sites, in the structure's order.", "r²SCAN puts the magnetic metals Cr, Fe and Co too low in energy beside many of their compounds, so one that has been made can seem unstable, most of all where that element is among its competing phases. In our tests, the formation energies of CoSb, Co₂P, Zr₂Co, HfCo₂, FeGe, FeSi and Cr₃Si lay about 0.1 to 0.2 eV per atom above measured ones, but those of Pt's alloys with Cr or Fe (CrPt₃, FePt, FePt₃ and Fe₃Pt) lay about as far below.", "r²SCAN can give a metal moments that are too large, or that the real one lacks, and can choose the wrong order."], "caution": "Some of these results are doubtful; see the notes after them.", "values": {"formation_energy_eV_per_atom": 0.055, "energy_above_hull_meV_per_atom": 109, "cohesive_energy_eV_per_atom": 3.63, "band_gap_eV": 0.0, "states_at_fermi_level_per_eV_per_atom": 1.03, "unenhanced_sommerfeld_coefficient_mJ_per_K2_per_mol_of_atoms": 2.44, "density_g_per_cm3": 5.6, "volume_Å3_per_atom": 31.44, "magnetic_order": "ferromagnetic", "kind_of_order_is_decided_in_this_method": true, "net_moment_μB_per_formula_unit": 0.77, "dimensions_of_bonding": 3, "is_polar": false, "nearest_neighbours_Å": {"Fe–Fe": 2.35, "La–Fe": 2.84, "La–Mg": 3.57}, "neighbours": {"La1": "2 Fe at 2.84 Å (85° apart), 7 La (1 at 3.34, 4 at 3.62 and 2 at 3.63 Å) and 2 Mg at 3.57 Å", "La2": "2 Fe at 3.53 Å, 8 La (2 at 3.63, 2 at 3.72 and 4 at 3.81 Å) and 4 Mg (2 at 3.67 and 2 at 3.77 Å)", "La3": "2 Fe at 2.97 Å (47° apart), 8 La at 3.60 to 3.93 Å and 3 Mg (1 at 3.65 and 2 at 3.79 Å)", "Mg": "12 La at 3.57 to 3.79 Å [anticuboctahedron]", "Fe": "1 Fe at 2.35 Å and 8 La (2 at 2.84, 4 at 2.97 and 2 at 3.53 Å)"}, "lowest_mixture_of_other_formulas": [{"formula": "La4Mg", "space_group": "I4/mmm", "share_of_atoms": 0.833, "formation_energy_eV_per_atom": -0.065, "structure_is_from": "the Materials Project"}, {"formula": "Fe", "share_of_atoms": 0.167}], "energy_above_that_mixture_meV_per_atom": 109}, "structure": {"cell": {"a": 6.172, "b": 7.529, "c": 16.237}, "sites": [["La", "4g", 0, 0.2782, 0], ["La", "4i", 0, 0, 0.1829], ["La", "8l", 0, 0.239, 0.3834], ["Mg", "4j", 0.5, 0, 0.3057], ["Fe", "4e", 0.3096, 0, 0]], "relaxed_in": "r²SCAN", "before_relaxation": {"source": "a calculated one from the Alexandria database", "space_group": "C2/m", "cell": {"a": 17.607, "b": 7.321, "c": 6.201, "beta": 109.56}, "sites": [["La", "4g", 0, 0.2497, 0], ["La", "4i", 0.1931, 0, 0.222], ["La", "8j", 0.1127, 0.2518, 0.6152], ["Mg", "4i", 0.3072, 0, 0.8167], ["Fe", "4i", 0.0397, 0, 0.3606]]}}, "notes_on_the_results": {"notes": ["The crystal's relaxation moved far from the starting structure.", "The crystal's relaxation began in space group C2/m with 12 atoms in the primitive cell, and ended within 0.03 Å of the higher symmetry of space group Immm.", "The formation energy is relative to double hcp La, hcp Mg and ferromagnetic bcc Fe.", "Another structure of this formula, one built by analogy with a form of La₄MgCo, in space group F-43m, lies 7 meV per atom below the crystal. That structure has a formation energy of 0.048 eV per atom and 30.9 Å³ per atom, and is listed with 24 atoms in its primitive cell. On its own mesh of k-points, that structure's gap is zero in r²SCAN."]}, "run_times": {"relaxation_and_ground_state": ["The learned potential PET-OMat, first guess at the structure, which DFT may not use (12 atoms): 15 s on 4 vCPUs (AMD EPYC).", "r²SCAN single point, 2 runs (12 atoms): 27 s (84 k-points, light settings) and 66 s (30 k-points, spin-polarised) on 4 vCPUs (Intel Xeon).", "r²SCAN single point, 36 runs (spin-polarised): from 17 s (12 atoms, 84 k-points, light settings) to 3.1 min (24 atoms, 140 k-points) on 16 vCPUs, summing to 35 min.", "r²SCAN relaxation, 11 runs: from 46 s (12 atoms, 120 k-points, 7 steps) to 29 min (24 atoms, 64 k-points, spin-polarised, 29 steps) on 16 vCPUs, summing to 70 min.", "r²SCAN relaxation (24 atoms, 64 k-points, spin-polarised, 8 steps): 45 min on 16 vCPUs (Intel Xeon).", "r²SCAN single point with band energies (12 atoms, 243 k-points, bands at 164 k-points, spin-polarised): 2.1 min on 16 vCPUs (Intel Xeon).", "Together these used 41 vCPU-hours."]}}